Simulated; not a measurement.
{"formula": "Ba2Rh2Ga", "space_group": "R-3m", "property": "orbital make-up of the electronic states", "method": {"name": "r²SCAN+rVV10, with Löwdin's projections of the states", "program": "our DFT code", "known_error": "In our tests on 61 crystals, our DFT code and VASP agreed within 0.05 eV on a centre and 1 point on a share nine times in ten, but another choice of orbitals often changes a share by 10 to 60% of itself, and typically moves a centre by 0.1 eV, or by 0.3 for an early metal's d and 0.7 for a metal's p."}, "notes": ["Our DFT code projects the states on free atoms' orbitals, made orthogonal by Löwdin's method, and our own script averages over energy, so counts and shares are approximate.", "A shell's centre is the mean energy of the middle 80% of its filled states, over all its element's atoms, and its marks are the means around their 10% and 90% points. Its count includes its share of the bonds, so a formally empty shell has one too.", "Energies are from the Fermi level, and states are counted down to −12 eV, or −17 for Ba 5p, Ga 4s and Ga 4p. A shell may have gaps between its marks, so its centre is a mean and needn't be a level. Weight in a distant band can pull a mark far out, and the centre too.", "Densities of states are of both spins, and are converged to about 5%, except beside narrow peaks and in dips. Those at the Fermi level are averaged over about 0.1 eV, so beside a steep edge they take in its tail.", "The rest of the states lies in shells that aren't named, such as most elements' outer s, or in no orbital, as between the atoms. Most metals' empty p shells aren't projected on, so their neighbours' counts and shares take in part of that weight.", "The empty d shell of Ba is projected on for the shares, and not for the counts.", "The d shell of Ba is wide enough to take in part of the neighbours' states, so its weight at the Fermi level can be too high.", "These states are calculated without spin–orbit coupling, which would split Ba 5p."], "caution": "The crystal's structure or ground state is in some doubt; see the notes after the results.", "structure": {"cell": {"a": 4.359, "c": 28.316}, "sites": [["Ba", "6c", 0, 0, 0.4223], ["Rh", "6c", 0, 0, 0.3143], ["Ga", "3a", 0, 0, 0]], "relaxed_in": "r²SCAN+rVV10", "starting_structure": "a calculated one from the Alexandria database"}, "values": {"filled_shells": {"Ba 5p": {"electrons_per_atom": 5.9, "centre_eV": -14.0, "lower_mark_eV": -14.2, "upper_mark_eV": -13.8}, "Rh 4d": {"electrons_per_atom": 8.6, "centre_eV": -2.11, "lower_mark_eV": -3.8, "upper_mark_eV": -0.7}, "Ga 4s": {"electrons_per_atom": 1.3, "centre_eV": -6.73, "lower_mark_eV": -7.6, "upper_mark_eV": -2.4}, "Ga 4p": {"electrons_per_atom": 2.4, "centre_eV": -2.71, "lower_mark_eV": -5.4, "upper_mark_eV": -0.5}}, "states_at_the_fermi_level_per_eV_per_atom": 0.33, "mean_states_per_eV_per_atom_in_ranges_from_the_fermi_level": {"−1.5 to 0 eV": 1.17, "−0.3 to 0 eV": 0.44, "0 to 0.3 eV": 0.6, "0 to 1.5 eV": 0.75}, "shares_at_the_fermi_level_percent": {"Ba 5d": 39, "Rh 4d": 25, "Ga 4p": 16, "Ga 4s": 3, "the rest": 17}, "states_at_the_fermi_level_per_eV_per_atom_of_its_element": {"Ba 5d": 0.32, "Rh 4d": 0.21, "Ga 4s": 0.043, "Ga 4p": 0.27}}, "ground_state": {"method": "r²SCAN+rVV10", "program": "our DFT code", "energy_above_hull_meV_per_atom": 16, "magnetic_order": "ferromagnetic", "kind_of_order_is_decided_in_this_method": false}, "notes_on_the_results": {"notes": ["Within 1.5 eV of the Fermi level the density of states, per eV and atom and averaged over about 0.1 eV, is highest (1.86) at −0.65 eV. It stays above half of that from −1.53 to −0.43 eV, which reaches beyond those 1.5 eV. Within 1.5 eV of the Fermi level it is lowest (0.33) at the Fermi level.", "The remaining notes are on the crystal's structure and ground state.", "The magnetic order is undecided, since a rougher run with opposed spins, which are slight within the atomic spheres, ended near or below parallel spins and wasn't followed up. DFT often gives a metal weak moments that the real one lacks, so this one's may not be real."]}, "run_times": {"this_property": ["Our DFT code, r²SCAN+rVV10 single point with density of states, 4 runs (5 atoms, 10×10×10 k-mesh, 18×18×18 k-mesh for the density of states, spin-polarised): 69 to 91 s each on 16 vCPUs (AMD EPYC), summing to 5.1 min.", "Of these, the runs added for the analysis of the shells (methods run: r²SCAN+rVV10) used 43 vCPU-minutes.", "Of these, the runs added for the analysis of the Fermi level (methods run: r²SCAN+rVV10) used 39 vCPU-minutes.", "A calculation may also rest on runs that weren't added for it."]}}